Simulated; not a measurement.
{"formula": "AgGa(SeO4)2", "space_group": "P-3", "property": "orbital make-up of the electronic states", "method": {"name": "r²SCAN, with Löwdin's projections of the states", "program": "our DFT code", "known_error": "In our tests on 61 crystals, our DFT code and VASP agreed within 0.05 eV on a centre and 1 point on a share nine times in ten, but another choice of orbitals often changes a share by 10 to 60% of itself, and typically moves a centre by 0.1 eV, or by 0.3 for an early metal's d and 0.7 for a metal's p."}, "notes": ["Our DFT code projects the states on free atoms' orbitals, made orthogonal by Löwdin's method, and our own script averages over energy, so counts and shares are approximate.", "A shell's centre is the mean energy of the middle 80% of its filled states, over all its element's atoms, and its marks are the means around their 10% and 90% points. Its count includes its share of the bonds, so a formally empty shell has one too.", "Energies are from the valence-band top, and states are counted down to −12 eV, or −17 for Ga 4s. A shell may have gaps between its marks, so its centre is a mean and needn't be a level. Weight in a distant band can pull a mark far out, and the centre too.", "The shares of the highest filled and the lowest empty state are means over any states that are degenerate with them. Those within 0.3 eV can differ, since a flatter band nearby can outweigh that state.", "These states are calculated without spin–orbit coupling, which would split Se 4p.", "The remaining notes are on the crystal's structure and ground state.", "r²SCAN puts Cu's and Ag's filled d levels too high, so such a compound's gap is typically 0.8 to 1.5 eV too narrow, and can close."], "caution": "Some of these results are doubtful; see the notes after them.", "structure": {"cell": {"a": 4.906, "c": 7.365}, "sites": [["Ag", "1a", 0, 0, 0], ["Ga", "1b", 0, 0, 0.5], ["Se", "2d", "1/3", "2/3", 0.2649], ["O", "2d", "1/3", "2/3", 0.0456], ["O", "6g", 0.0314, 0.3322, 0.3386]], "relaxed_in": "r²SCAN", "starting_structure": "a calculated one from the Alexandria database"}, "values": {"filled_shells": {"Ag 4d": {"electrons_per_atom": 10.0, "centre_eV": -0.64, "lower_mark_eV": -1.8, "upper_mark_eV": -0.1}, "Ga 4s": {"electrons_per_atom": 0.5, "centre_eV": -7.91, "lower_mark_eV": -11.1, "upper_mark_eV": -3.5}, "Ga 4p": {"electrons_per_atom": 0.8, "centre_eV": -5.96, "lower_mark_eV": -10.3, "upper_mark_eV": -2.7}, "Se 4p": {"electrons_per_atom": 1.4, "centre_eV": -5.93, "lower_mark_eV": -7.5, "upper_mark_eV": -3.5}, "O 2p": {"electrons_per_atom": 4.8, "centre_eV": -2.87, "lower_mark_eV": -6.9, "upper_mark_eV": -0.9}}, "shares_within_0.3_eV_of_the_valence_band_top_percent": {"Ag 4d": 61, "O 2p": 37, "Se 4p": 1, "the rest": 1}, "shares_within_0.3_eV_of_the_conduction_band_bottom_percent": {"O 2p": 24, "Ga 4s": 11, "Ga 4p": 1, "the rest": 64}, "shares_of_the_highest_filled_state_percent": {"Ag 4d": 57, "O 2p": 42, "Se 4p": 1, "the rest": 1}, "shares_of_the_lowest_empty_state_percent": {"O 2p": 21, "Ga 4s": 12, "the rest": 67}}, "ground_state": {"method": "r²SCAN", "program": "our DFT code", "energy_above_hull_meV_per_atom": 20, "magnetic_order": "none"}, "notes_on_the_results": {"notes": ["What a shell has below the lowest energy that is counted, as in the 2s bands of N, O and F, is left out, so its count can be short. That limit may run through a band here, so the marks and centres of Ga 4p may depend on it.", "The rest of the states lies in shells that aren't named, such as most elements' outer s, or in no orbital, as between the atoms. At the conduction-band bottom it is so large that the named shells are a poor description. Most metals' empty p shells aren't projected on, so their neighbours' counts and shares take in part of that weight.", "The remaining notes are on the crystal's structure and ground state.", "The crystal lies 20 meV per atom above another structure of this formula, one built by analogy with a form of AgGaS₂O₈, in space group C2/m."]}, "run_times": {"this_property": ["Our DFT code, r²SCAN single point with density of states (12 atoms, 144 k-points, 1,352-point k-mesh for the density of states): 13 s on 16 vCPUs (AMD EPYC)."]}}